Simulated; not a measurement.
{"formula": "CaPd2F6", "space_group": "C2/c", "property": "Bader charges", "method": {"name": "r²SCAN, with Bader's analysis of the density", "program": "our DFT code", "known_error": "In our tests on over 100 crystals, our DFT code's and VASP's mean charges of an element differed by 0.01 e in the median, and by about 0.3 e at most, in perchlorates, where our DFT code's match a calculation with all the electrons."}, "notes": ["Sites are numbered by element in the order of the structure's list, and are given only where an element's atoms differ by 0.05 e or more.", "A Bader charge is not an oxidation state: in a salt it's usually smaller, and in an alloy it also counts how the atoms share the space.", "Our own script averages the atoms' charges, and gives any maximum of the density on a bond between two like atoms of a non-metal or metalloid to those atoms."], "caution": "The crystal's structure or ground state is in some doubt; see the notes after the results.", "values": {"mean_charges_e": {"Ca": 1.72, "Pd": 1.15, "F": -0.67}, "charges_of_unlike_sites_e": {"F1": -0.68, "F2": -0.72, "F3": -0.62}, "mean_basin_volumes_Å3": {"Ca": 12.7, "Pd": 16.2, "F": 14.6}}, "structure": {"cell": {"a": 12.084, "b": 6.606, "c": 6.889, "beta": 94.35}, "sites": [["Ca", "4e", 0, 0.159, 0.25], ["Pd", "8f", 0.2434, 0.4974, 0.4795], ["F", "8f", 0.0919, 0.4044, 0.4127], ["F", "8f", 0.097, 0.0721, 0.967], ["F", "8f", 0.2476, 0.3513, 0.7327]], "relaxed_in": "r²SCAN", "starting_structure": "a calculated one from the Alexandria database"}, "ground_state": {"method": "r²SCAN", "program": "our DFT code", "energy_above_hull_meV_per_atom": 107, "magnetic_order": "none"}, "notes_on_the_results": {"notes": ["The basins leave out 3% of the cell, where the density is under 0.001 electrons per bohr³.", "The remaining notes are on the crystal's structure and ground state.", "In our tests on compounds of Rh, Ir, Pd, Pt or Au with oxygen or a halogen, so narrow a gap in r²SCAN was typically 45 to 65% narrower than HSE06's, which may itself be too wide."]}, "run_times": {"this_property": ["Our DFT code, r²SCAN single point with Bader charges (18 atoms, 144 k-points): 14 s on 16 vCPUs (AMD EPYC)."]}}